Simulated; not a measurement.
{"film": "amorphous GeSe₂", "gas": "HF", "method": "Plane-wave PAW DFT in VASP 6.6.1, at Γ, in fixed periodic cells with one neutral molecule or atom of the gas. The learned potential PET-MAD-S 1.6, with D3, proposed the sites and paths, and chose the optimiser's steps. Any structure here was then relaxed on r²SCAN+rVV10's own forces, with a cutoff of 400 eV and VASP's standard PAW datasets for most non-metals. Those settings also gave the vibrations, and leave multiple bonds such as N₂'s about 1% too long. Energies are single points at those structures, with more accurate datasets and a cutoff of 600 eV, in r²SCAN+rVV10, rev-vdW-DF2, PBE0-D3(BJ) and r²SCAN. The last lacks long-range dispersion, and any of them may prefer another site or path than the first's. Spin is assumed to be absent. Energies have no zero-point or thermal term, unless they say so.", "cells": "The film is modelled by 6 periodic cells, with no surface, which were chosen from 10 for a low energy and a wide gap. First a learned NEP potential quenched them from the melt at a median of about 0.5 K/ps under 0.3 GPa, and the learned PET-MAD-S 1.6 annealed those. r²SCAN, in an earlier build of our DFT code, then aged each by keeping whichever of over 100 local disturbances lowered it, and r²SCAN+rVV10 relaxed it to zero stress. This case tried 5 of them, with their atoms relaxed again in VASP.", "check_against_measurements": "This case has no verdict of its own. r²SCAN+rVV10's medians, with zero-point energy, were compared with measurements by marks that were set beforehand. For He, Ne, H₂, O₂, Ar and N₂ in plain, melt-quenched amorphous SiO₂ they're 0.07 eV from silica glass's heats of solution on average, and five bind too strongly. That passes the mark of 0.1 eV, but is 64% of their mean size, so it shows little more than that they're small. SiO₂ of ordinary density that was built by bond switching does the same.", "known_errors": "These are in r²SCAN+rVV10, with percentages of the values' mean size. A case's cells scatter by 0.12 eV (33%) on average, as a standard deviation, so a median of five is itself rough. In cells of 22 films, nearly all of light elements, eight k-points, relaxing at the final settings, or single points in a second code (our DFT code) each moved the value by at most 0.006 eV (under 2%) on average, as did eight copies of the cell with one molecule, in the learned potential. A harder search from another seed found a site more than 0.05 eV lower in 1 of 30 cells, by 0.38 eV (57% of that one).", "film_alone": {"atoms_in_a_cell": {"Ge": 34, "Se": 68}, "density_g_per_cm3": 4.17, "median_gap_at_Γ_eV": {"r²SCAN+rVV10": 1.17, "rev-vdW-DF2": 0.94, "PBE0-D3(BJ)": 2.36, "r²SCAN": 1.17}}, "definitions": "A cell's energy of solution is that of moving one molecule or atom from the vacuum to the lowest site found in that cell, and is negative where it binds. The gas has to stay whole, with no new covalent bond, though it may bind to a metal's ion, and H₂O, NH₃, HF and H₂ to any cation. The potential relaxed it from dozens of starts in each cell, and r²SCAN+rVV10 from the lowest few of those. A real film also has rare sites that cells so small lack, which could hold the first of a gas more tightly. The gas's vibrations are harmonic, with the film held. One whose force constant is negative or under 0.05 eV/Å² is listed as soft, and is raised to that wherever it's used. The film's strain energy is that of its atoms as they stand, with the gas taken away, minus the relaxed film's. Two of the film's atoms count as bonded up to 0.33 Å beyond their covalent radii's sum, but not a metal to a metal, Si or Ge, nor two cations that only share an edge. A bond is listed as broken or made only if their distance also changes by more than 0.5 Å.", "cells_with_a_value": 5, "free_gas_in_r²SCAN+rVV10": {"bonds_Å": [0.929], "wavenumbers_per_cm": [4100]}, "median_energy_of_solution_eV": {"r²SCAN+rVV10": -0.48, "rev-vdW-DF2": -0.42, "PBE0-D3(BJ)": -0.39, "r²SCAN": -0.34}, "methods_with_dispersion_agree": {"on_the_sign": true, "spread_eV": 0.09, "as_a_percent_of_r²SCAN+rVV10's": 19}, "r²SCAN+rVV10's_median_with_the_gas's_zero-point_energy_eV": -0.43, "by_cell": {"cell 1": {"energy_above_the_free_gas_eV": {"r²SCAN+rVV10": -0.48, "rev-vdW-DF2": -0.42, "PBE0-D3(BJ)": -0.39, "r²SCAN": -0.34}, "r²SCAN+rVV10": {"zero-point_energy_above_the_free_gas's_eV": 0.05, "gas's_wavenumbers_per_cm": [50, 100, 140, 520, 560, 3480], "gas's_bonds_Å": [0.954], "nearest_contacts_Å": "H···Se 2.29, F···Se 3.14, H···Se 3.14, H···Se 3.18, F···Ge 3.37, F···Se 3.46", "gas's_Bader_charge": -0.09, "from_its_centre_to_the_untouched_film's_nearest_atom_Å": 3.08, "film's_largest_move_Å": "Se 0.11", "film's_strain_energy_eV": 0.03, "film's_bonds_changed": "none", "gas's_atoms_from_its_centre_Å": "F -0.02 0.00 -0.04; H 0.38 0.04 0.82", "film's_atoms_within_4_Å_of_that_centre": "Se -0.76 -2.88 1.09; Se -2.87 -0.47 -1.27; Se 1.24 0.45 2.91; Ge -1.87 -2.67 -0.94; Se -0.50 2.72 -2.12; Se 1.08 2.78 2.27; Se 1.97 0.40 -3.28; Se -2.66 1.39 2.59; Se 2.72 -2.65 -1.23"}}, "cell 2": {"energy_above_the_free_gas_eV": {"r²SCAN+rVV10": -0.45, "rev-vdW-DF2": -0.34, "PBE0-D3(BJ)": -0.33, "r²SCAN": -0.31}, "r²SCAN+rVV10": {"zero-point_energy_above_the_free_gas's_eV": 0.05, "gas's_wavenumbers_per_cm": [110, 130, 210, 630, 640, 3200], "gas's_bonds_Å": [0.968], "nearest_contacts_Å": "H···Se 2.13, F···Ge 2.98, F···Ge 3.03, F···Se 3.06, H···Ge 3.11, F···Se 3.24", "gas's_Bader_charge": -0.11, "from_its_centre_to_the_untouched_film's_nearest_atom_Å": 2.66, "film's_largest_move_Å": "Se 0.40", "film's_strain_energy_eV": 0.1, "film's_bonds_changed": "none", "gas's_atoms_from_its_centre_Å": "F -0.04 0.02 0.02; H 0.76 -0.35 -0.38", "film's_atoms_within_4_Å_of_that_centre": "Ge 0.14 0.86 2.88; Ge 0.21 3.02 -0.32; Se 2.46 -1.24 -1.32; Se -1.12 -1.13 2.65; Se -3.21 -0.52 -0.43; Se -1.09 2.28 -2.16; Se -0.87 2.70 1.75; Se 2.35 0.17 2.45; Se 2.52 2.44 -0.63; Se -0.81 -3.43 -0.84; Ge 0.90 -2.78 -2.32; Ge -3.18 1.75 -1.14"}}, "cell 3": {"energy_above_the_free_gas_eV": {"r²SCAN+rVV10": -0.55, "rev-vdW-DF2": -0.48, "PBE0-D3(BJ)": -0.49, "r²SCAN": -0.43}, "r²SCAN+rVV10": {"zero-point_energy_above_the_free_gas's_eV": 0.05, "gas's_wavenumbers_per_cm": [80, 100, 160, 620, 730, 3170], "gas's_bonds_Å": [0.969], "nearest_contacts_Å": "H···Se 2.18, H···Ge 2.94, F···Se 3.06, H···Se 3.12, H···Se 3.25, F···Se 3.42", "gas's_Bader_charge": -0.11, "from_its_centre_to_the_untouched_film's_nearest_atom_Å": 3.03, "film's_largest_move_Å": "Se 0.26", "film's_strain_energy_eV": 0.04, "film's_bonds_changed": "none", "gas's_atoms_from_its_centre_Å": "F 0.04 -0.01 -0.02; H -0.82 0.21 0.37", "film's_atoms_within_4_Å_of_that_centre": "Se -1.61 -0.07 -2.60; Se -2.70 0.67 1.37; Se 0.57 2.77 1.50; Se -0.05 -1.82 2.79; Se -0.42 -3.19 -1.17; Ge -1.58 0.06 3.20; Ge -0.11 -1.83 -3.09; Se 2.00 -0.66 -3.15; Se 3.13 -2.38 0.48"}}, "cell 4": {"energy_above_the_free_gas_eV": {"r²SCAN+rVV10": -0.44, "rev-vdW-DF2": -0.4, "PBE0-D3(BJ)": -0.37, "r²SCAN": -0.32}, "r²SCAN+rVV10": {"zero-point_energy_above_the_free_gas's_eV": 0.04, "gas's_wavenumbers_per_cm": [50, 60, 160, 510, 560, 3480], "gas's_bonds_Å": [0.954], "nearest_contacts_Å": "H···Se 2.25, F···Se 3.10, F···Se 3.20, H···Se 3.36, H···Ge 3.43, F···Se 3.56", "gas's_Bader_charge": -0.09, "from_its_centre_to_the_untouched_film's_nearest_atom_Å": 3.02, "film's_largest_move_Å": "Se 0.13", "film's_strain_energy_eV": 0.03, "film's_bonds_changed": "none", "gas's_atoms_from_its_centre_Å": "F -0.02 -0.04 -0.03; H 0.31 0.68 0.51", "film's_atoms_within_4_Å_of_that_centre": "Se 1.31 2.41 1.53; Se -1.31 -2.61 -1.18; Se -2.96 0.72 -1.03; Se 0.12 2.51 -2.30; Se 1.37 -1.27 -3.06; Ge 0.99 -3.21 -1.70; Se 3.65 1.12 -0.77; Ge -1.97 1.62 -2.98"}}, "cell 5": {"energy_above_the_free_gas_eV": {"r²SCAN+rVV10": -0.61, "rev-vdW-DF2": -0.52, "PBE0-D3(BJ)": -0.52, "r²SCAN": -0.47}, "r²SCAN+rVV10": {"zero-point_energy_above_the_free_gas's_eV": 0.05, "gas's_wavenumbers_per_cm": [70, 130, 210, 640, 710, 3080], "gas's_bonds_Å": [0.973], "nearest_contacts_Å": "H···Se 2.14, F···Se 2.90, F···Ge 3.03, H···Ge 3.06, F···Se 3.07, H···Se 3.15", "gas's_Bader_charge": -0.12, "from_its_centre_to_the_untouched_film's_nearest_atom_Å": 2.86, "film's_largest_move_Å": "Se 0.20", "film's_strain_energy_eV": 0.05, "film's_bonds_changed": "none", "gas's_atoms_from_its_centre_Å": "F -0.03 0.01 0.04; H 0.54 -0.25 -0.71", "film's_atoms_within_4_Å_of_that_centre": "Se -1.97 -0.25 2.18; Ge 0.08 -1.28 2.77; Se 1.85 -0.95 -2.24; Se 0.52 -2.84 1.02; Se -1.78 -1.45 -2.47; Se 2.54 2.35 -0.20; Se -0.83 3.45 0.13; Se -0.24 2.23 -2.93; Ge 3.51 0.32 -1.16; Ge 2.27 2.02 2.15; Ge -2.15 0.88 -2.95; Se 2.09 -0.03 3.33"}}}, "run_times": ["r²SCAN+rVV10 relaxation and vibrations of the free gas, in VASP (2 atoms): 341 s on 16 vCPUs (Intel Xeon).", "single points in r²SCAN+rVV10, then rev-vdW-DF2, then r²SCAN, then PBE0-D3(BJ), in VASP, 16 runs (2 to 104 atoms): 238 to 9,678 s each on 16 vCPUs (AMD EPYC, Intel Xeon).", "r²SCAN+rVV10 relaxation of the film alone, in VASP, 12 runs (102 atoms): 829 to 4,183 s each on 16 vCPUs (AMD EPYC, Intel Xeon).", "the search for sites and paths with the learned potential PET-MAD-S 1.6, 5 runs (104 atoms): 1,987 to 9,417 s each on 16 vCPUs (AMD EPYC, Intel Xeon).", "r²SCAN+rVV10 relaxation of the gas at a site, in VASP, 20 runs (104 atoms): 495 to 2,331 s each on 16 vCPUs (AMD EPYC, Intel Xeon).", "r²SCAN+rVV10 search for the saddle at a top, in VASP, 60 runs (104 atoms): 901 to 17,696 s each on 16 vCPUs (AMD EPYC, Intel Xeon).", "r²SCAN+rVV10 relaxations from both sides of the highest top, in VASP, 5 runs (104 atoms): 3,137 to 5,397 s each on 16 vCPUs (AMD EPYC, Intel Xeon).", "single points in r²SCAN+rVV10, in VASP, 10 runs (102 atoms): 654 to 1,519 s each on 16 vCPUs (AMD EPYC, Intel Xeon).", "r²SCAN+rVV10 vibrations of the gas in the held film, in VASP, 10 runs (104 atoms): 2,341 to 4,967 s each on 16 vCPUs (AMD EPYC, Intel Xeon)."]}